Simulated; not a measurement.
{"formula": "NaLiPdSe2", "space_group": "Cmc2_1", "property": "relaxed structure and formation energy", "method": {"name": "r²SCAN", "program": "dft", "known_error": "On compounds other than oxides and halides in our tests, it missed measured formation enthalpies by 0.06 eV per atom and volumes by 1.6% on average. Its competing phases and elements may have used any of our builds. Put on one zero, their energies agreed within 0.13 meV per atom in nine of ten, but about one magnetic run in fifty ended in another state."}, "notes": ["A learned potential took the relaxation's first steps, and DFT finished it. No distortion of lower symmetry was looked for, except any that an order of spins or orbitals brings, so the crystal may be unstable against one.", "The hull is built from a list of measured and predicted phases of these elements, in the same method. Most of those were relaxed by a learned potential and then loosely by DFT, which in a few left the potential's cell as it was.", "In our tests the cohesive energies of 22 transition metals missed by 0.4 eV per atom on average, and a compound carries its elements' errors in proportion.", "A label such as Se1 counts that element's sites, in the structure's order.", "Our list of phases has no other structure of this formula, so none was compared."], "values": {"formation_energy_eV_per_atom": -0.954, "energy_above_hull_meV_per_atom": 29, "cohesive_energy_eV_per_atom": 3.32, "band_gap_eV": 0.88, "gap_is_direct": false, "least_direct_gap_eV": 1.44, "density_g_per_cm3": 4.8, "volume_Å3_per_atom": 20.35, "magnetic_order": "none", "dimensions_of_bonding": 3, "is_polar": true, "nearest_neighbours_Å": {"Pd–Se": 2.48, "Li–Se": 2.66, "Na–Se": 2.99}, "neighbours": {"Na": "6 Se (4 at 2.99, 1 at 3.05 and 1 at 3.06 Å) and 2 Pd at 3.18 Å [NaSe₆ trigonal prism]", "Li": "5 Se (4 at 2.66 to 2.78 and 1 at 3.33 Å) and 3 Pd (2 at 3.11 and 1 at 3.30 Å)", "Pd": "4 Se (2 at 2.48 and 2 at 2.49 Å), 2 Li at 3.11 Å and 2 Na at 3.18 Å [PdSe₄ square, angles 84 to 97°]", "Se1": "2 Pd at 2.49 Å, 3 Li (2 at 2.73 and 1 at 3.33 Å) and 3 Na (2 at 2.99 and 1 at 3.06 Å)", "Se2": "2 Pd at 2.48 Å, 2 Li at 2.66 and 2.78 Å and 3 Na (2 at 2.99 and 1 at 3.05 Å)"}, "shortest_distances_of_other_pairs_Å": {"Na–Li": 3.57, "Na–Na": 3.7, "Li–Li": 3.7, "Pd–Pd": 3.7}, "lowest_mixture_of_other_formulas": [{"formula": "Na2PdSe2", "space_group": "Cmc2_1", "share_of_atoms": 0.5, "formation_energy_eV_per_atom": -0.953, "structure_is_from": "the Materials Project"}, {"formula": "Li2Se", "space_group": "Fm-3m", "share_of_atoms": 0.3, "formation_energy_eV_per_atom": -1.429, "structure_is_from": "the Materials Project"}, {"formula": "PdSe", "space_group": "P4_2/m", "share_of_atoms": 0.2, "formation_energy_eV_per_atom": -0.389, "structure_is_from": "the Materials Project"}], "energy_above_that_mixture_meV_per_atom": 29}, "structure": {"cell": {"a": 3.705, "b": 10.643, "c": 10.321}, "sites": [["Na", "4a", 0, 0.1745, 0], ["Li", "4a", 0, 0.433, 0.2254], ["Pd", "4a", 0, 0.1418, 0.3357], ["Se", "4a", 0, 0.2545, 0.7151], ["Se", "4a", 0, 0.4584, 0.9576]], "relaxed_in": "r²SCAN", "before_relaxation": {"source": "a calculated one, made by putting other elements into a structure from the Materials Project or the Crystallography Open Database and relaxing it with the learned potential PET-OMat", "space_group": "Cmc2_1", "cell": {"a": 3.743, "b": 10.369, "c": 10.807}, "sites": [["Na", "4a", 0, 0.1741, 0], ["Li", "4a", 0, 0.435, 0.2307], ["Pd", "4a", 0, 0.1406, 0.3326], ["Se", "4a", 0, 0.2582, 0.7128], ["Se", "4a", 0, 0.4554, 0.9555]]}}, "notes_on_the_results": {"notes": ["Through its 6 Se, Na shares a face with 1 Li, edges with 2 Na, 5 Li and 4 Pd, and corners with 8 Na (Na–Se–Na 138 to 142°), 2 Li and 4 Pd. Through its 5 Se, Li shares a face with 1 Na, edges with 5 Na and 3 Pd, and corners with 2 Na, 8 Li (Li–Se–Li 86 to 160°) and 4 Pd. Through its 4 Se, Pd shares edges with 4 Na, 3 Li and 2 Pd, and corners with 4 Na and 4 Li.", "The formation energy is relative to bcc Na, bcc Li, fcc Pd (ferromagnetic in r²SCAN, unlike the real metal; the moments lower that metal by about 10 meV per Pd atom) and trigonal Se.", "No moments survive from a start with parallel spins.", "The band gap is indirect, from the zone-boundary point k = (0, 1, 0) to a point near k = (0.25, 0.39, 0). The least direct gap lies at a point near k = (0.21, 0.55, 0.02). Here k is in the reciprocal axes of the conventional cell.", "At its size, the gap in r²SCAN is typically 20 to 40% too narrow, by our tests, and can be under half the real one."]}, "run_times": {"relaxation_and_ground_state": ["The learned potential PET-MAD, first guess at the structure, which DFT may not use (10 atoms): 13 s on 4 vCPUs (AMD EPYC).", "r²SCAN single point, 2 runs (10 atoms): 8 s (48 k-points, spin-polarised) and 12 s (180 k-points) on 4 vCPUs.", "r²SCAN relaxation (10 atoms, 48 k-points, 6 steps): 32 s on 4 vCPUs (Intel Xeon Platinum 8124M).", "r²SCAN single point with band energies, 3 runs (10 atoms, 108 k-points): from 14 s (bands at 15 k-points) to 51 s (bands at 131 k-points) on 4 vCPUs, summing to 1.9 min.", "Together these used 12 vCPU-minutes."]}}